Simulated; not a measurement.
{"formula": "Y4BiPSe2", "space_group": "P2/m", "property": "electric field gradients and quadrupole couplings", "method": {"name": "r²SCAN+rVV10", "program": "dft", "known_error": "In our tests on 74 crystals, 83 quadrupole couplings of various elements lay typically 10% from the measured ones, and within 25% four times in five, though small ones can be far off."}, "notes": ["The gradients are for atoms at rest. Vzz is the tensor's principal value of largest size. A coupling is the size of eQVzz/h, for the isotope's tabulated quadrupole moment Q (Stone, IAEA, INDC(NDS)-0833, 2021, and for Bi arXiv:2503.19488). A site's number counts its element's sites in the structure's order. The gradients are calculated with harder PAW data than usual, which can change the gradients at elements other than Bi by about a tenth.", "Spin–orbit coupling is left out, which can move the gradients at and beside Bi. In our tests it moved some heavy elements' by next to nothing, and Bi's in Bi₂Se₃ by over half."], "caution": "Some of these results are doubtful; see the notes after them.", "structure": {"cell": {"a": 7.141, "b": 4.135, "c": 7.27, "beta": 109.36}, "sites": [["Y", "2m", 0.2394, 0, 0.728], ["Y", "2n", 0.2528, 0.5, 0.2727], ["Bi", "1a", 0, 0, 0], ["P", "1f", 0, 0.5, 0.5], ["Se", "1e", 0.5, 0.5, 0], ["Se", "1g", 0.5, 0, 0.5]], "relaxed_in": "r²SCAN+rVV10", "starting_structure": "a calculated one from the Alexandria database"}, "values": {"sites": {"Y1": {"Vzz_1e21_V_per_m2": 0.74, "asymmetry": 0.95}, "Y2": {"Vzz_1e21_V_per_m2": 0.87, "asymmetry": 0.07}, "Bi": {"Vzz_1e21_V_per_m2": 3.01, "asymmetry": 0.65, "Vzz_axis": "at 45° to its shortest bond (to Y)", "isotope": "209Bi", "quadrupole_coupling_size_MHz": 30.8, "highest_NQR_line_MHz": 4.95}, "P": {"Vzz_1e21_V_per_m2": 0.64, "asymmetry": 0.75}, "Se1": {"Vzz_1e21_V_per_m2": 3.53, "asymmetry": 0.72}, "Se2": {"Vzz_1e21_V_per_m2": -1.83, "asymmetry": 0.73}}}, "ground_state": {"method": "r²SCAN+rVV10", "program": "dft", "energy_above_hull_meV_per_atom": 63, "magnetic_order": "none"}, "notes_on_the_results": {"notes": ["At Bi, a coarser mesh of k-points changes the gradient by 13%.", "By Löwdin's projections, Bi's p orbital along the axis of Vzz holds 1.32 electrons, and the two across it 1.31 each on average. These counts move charge from anions to cations, so they compare only between sites with like neighbours, and to about 0.03 electron. In our tests an imbalance of under 0.2 electron followed the gradient poorly.", "At Y1, Y2, P, Se1 and Se2, a coarser mesh of k-points may change the gradient by up to a quarter, or by 0.04 × 10²¹ V/m² where it is small.", "Where the asymmetry is near 1, Vzz's sign and axis say little."]}, "run_times": {"this_property": ["r²SCAN+rVV10 single point with electric field gradients, 2 runs (8 atoms, 800 eV cutoff): 35 s (972 k-points) and 61 s (1,920 k-points) on 16 vCPUs (AMD EPYC).", "r²SCAN+rVV10 single point (8 atoms, 420 k-points): 13 s on 16 vCPUs (AMD EPYC).", "Together these used 29 vCPU-minutes."]}}